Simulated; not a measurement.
{"formula": "Hf3GeO8", "space_group": "I-42m", "property": "second-order optical susceptibility", "method": {"name": "r²SCAN perturbation theory to third order, for the electrons at low frequency with the ions held", "program": "The DFT code, with our own scripts for the figures over directions", "known_error": "In our tests on 17 crystals with gaps over 1.5 eV in r²SCAN, a main entry was typically 15% from the one measured with infrared light and at worst 3 times it, in NaNO₂, and small entries were far rougher."}, "notes": ["The response has local fields but no excitons, and keeps r²SCAN's own gap, which is about 5.2 eV on its k-mesh, though a mesh can miss the band edges.", "d is half of χ⁽²⁾, in Voigt's notation with x, y and z along a, b and c. Symmetry, and Kleinman's at low frequency, gives the entries that aren't listed, and all change sign in the inverted crystal.", "A powder's d is Kurtz and Perry's root mean square over orientations, which ignores phase matching. The largest d is a size, without its sign.", "A direction in square brackets is a lattice vector's.", "The values leave out spin–orbit coupling.", "The remaining notes are on the crystal's structure and ground state.", "The gap in r²SCAN is typically 20 to 30% too narrow, by our tests."], "structure": {"cell": {"a": 4.984, "c": 10.442}, "sites": [["Hf", "2a", 0, 0, 0], ["Hf", "4d", 0, 0.5, 0.25], ["Ge", "2b", 0, 0, 0.5], ["O", "8i", 0.1966, 0.1966, 0.1599], ["O", "8i", 0.2148, 0.2148, 0.4113]], "relaxed_in": "r²SCAN", "starting_structure": "a calculated one from the Materials Project"}, "values": {"powder_d_pm_per_V": 2.15, "largest_d_with_pump_and_harmonic_polarised_alike_pm_per_V": 2.94, "light_polarised_for_that_d": "along [221]", "d_pm_per_V": {"d14": 2.54}, "refractive_indices_for_light_polarised": {"across c": 2.152, "along c": 2.074}, "miller_ratio_pm_per_V": 0.049}, "ground_state": {"method": "r²SCAN", "program": "dft", "energy_above_hull_meV_per_atom": 12, "magnetic_order": "none"}, "notes_on_the_results": {"notes": ["Miller's ratio is the powder's d over the cube of the mean linear susceptibility. The run bounds its own numerical error at 0.01 pm/V in an entry of d."]}, "run_times": {"this_property": ["r²SCAN DFPT Raman tensors and χ⁽²⁾ with their ground state (12 atoms, 4×4×4 k-mesh, 4×4×4 k-mesh for the density and further k-points of its own for the field's response): 21 s on 16 vCPUs (AMD EPYC)."]}}